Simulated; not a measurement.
{"title": "The residual resistivity of TaC (rock salt) with Si on sites of Ta, 2.9 for each 100 of all its sites, which is 6% of its Ta sites", "composition, at.%": {"Ta": 47.1, "C": 50.0, "Si": 2.9}, "the perfect crystal": "TaC (rock salt), Fm-3m (225)", "series": ["The residual resistivity of TaC (rock salt) with Si on sites of Ta", "The residual resistivity of TaC (rock salt) with defects, about 3 for each 100 of all the crystal's sites", "The residual resistivity of carbides with Si on sites of the other element, about 3 for each 100 of all the crystal's sites"], "method": "The Kubo–Greenwood formula, summed by our own script on the levels and velocities of plane-wave PAW DFT in VASP 6.6.1, in r²SCAN, PBEsol and LDA, all on structures that PBEsol relaxed at 520 eV on 2×2×2 k-points. Each method has one self-consistent run on each cell, on 8 other inequivalent k-points, at 400 eV, with a Gaussian smearing of 0.1 eV and the PBE PAW datasets C, Si and Ta. The runs have no spin, and no moments were tried. A periodic cell conducts perfectly by itself, so each one's conductivity, as a mean over directions, was summed with an added scattering rate η of 0.1 to 0.5 eV (a Lorentzian's half width), and fitted to 1/(ρ + aη) + cη. The result is the cells' mean ρ, and the extrapolation is our own. The atoms are at rest, so it leaves out phonons, as well as grain boundaries, surfaces, spin–orbit coupling and localisation beyond the cell.", "structures found by": "Three supercells of different shapes each had 104 Ta and 104 C sites. In each, 6 random Ta atoms were replaced by Si. Each cell was shaken and relaxed on the learned potential PET-MAD, and PBEsol then relaxed its atoms and its cell. The disorder is frozen in, and wasn't annealed. We didn't calculate whether the crystal would hold so much, or would hold it in this form, so a real film may instead have other defects, clusters or a second phase.", "our tests": "We compared about 680 of our results with about 3 defects for each 100 sites, in PBEsol, with the dilute limit by another method and program, which they needn't match exactly. In hosts with ample carriers, about 530 defects with no spin gave a median of 0.99 times that limit, with four fifths between 0.78 and 1.22 times, and all between 0.3 and 2.5. Another 70 weak scatterers, whose limit is under 5 µΩ·cm, gave 0.8 to 2.3 times, and 34 that were run with spin 0.2 to 1.9. In semimetals and other hosts with few carriers, 46 gave 0.1 to 3.3 times. That leaves out the cases that we call unresolved and ten whose guests lay in another place, and no larger amount was compared. The functionals share these errors, so their spread is no bound on them.", "lab check": "This method narrowly passed its lab check on crystals. r²SCAN (or PBEsol, for three with moments) was off by a factor of 1.32 on average, where our limit for passing is 1.35, against the measured residual resistivities of 21 crystals with 2 to 26% of vacancies or solutes. It gave 0.6 to 1.3 times the measured value, but 3.5 times for one nitride whose perfect crystal is unstable. It put in the right order all ten pairs that differ only in amount, and whose measured values differ by over 20%. None had interstitials or exchanged atoms, and none was of NiAl, TiN, Ru, Mo, Rh or Ir.", "results": {"r²SCAN": {"the residual resistivity, in µΩ·cm": 29.0, "the same from each cell alone, µΩ·cm": [28.6, 33.0, 25.4], "the same from η of 0.2 to 0.6 eV, µΩ·cm": 33.3, "the same for the perfect crystal, which should give zero, µΩ·cm": 0.1, "states at the Fermi level, per eV and atom": 0.26, "the perfect crystal's states there": 0.31}, "PBEsol": {"the residual resistivity, in µΩ·cm": 28.9, "the same from each cell alone, µΩ·cm": [28.9, 33.3, 24.6], "the same from η of 0.2 to 0.6 eV, µΩ·cm": 33.3, "the same for the perfect crystal, which should give zero, µΩ·cm": 0.1, "states at the Fermi level, per eV and atom": 0.27, "the perfect crystal's states there": 0.32}, "LDA": {"the residual resistivity, in µΩ·cm": 29.3, "the same from each cell alone, µΩ·cm": [28.8, 34.1, 24.9], "the same from η of 0.2 to 0.6 eV, µΩ·cm": 33.6, "the same for the perfect crystal, which should give zero, µΩ·cm": 0.1, "states at the Fermi level, per eV and atom": 0.28, "the perfect crystal's states there": 0.32}}, "the methods' range, as % of their mean": 1, "the resistivity over the number of defects for each 100 of all the sites, µΩ·cm": {"r²SCAN": 10, "PBEsol": 10, "LDA": 10}, "each element's rough share of the states at the Fermi level within the atoms' spheres, in r²SCAN, %": {"Ta": 82, "C": 16, "Si": 2}, "the relaxed cells, in PBEsol": {"density, g/cm³": 14.1, "the perfect crystal's density, g/cm³": 14.6, "swelling over the perfect crystal with as many sites, % by volume (unsure by 0.5 points or more)": -0.9, "the largest principal strain of any cell against the perfect crystal, at equal volumes, % (unsure by up to 2 points)": 0.1, "rms move of the atoms from their sites, Å": 0.05, "shortest and typical distance from an atom of the first element to the nearest of the second, Å": {"Si–Si": [2.93, 4.72], "Si–Ta": [3.06, 3.11], "Si–C": [2.01, 2.07], "Ta–Ta": [3.07, 3.11], "Ta–C": [2.18, 2.2], "C–C": [2.85, 3.12]}}, "the first cell": {"vectors, Å": [[6.645, -8.857, 6.646], [-11.073, -6.64, 0.002], [4.429, -6.637, -11.069]], "atoms, Å": [["C", -2.21, -17.71, -4.53], ["C", -2.22, -8.84, -8.85], ["C", 6.65, -15.49, -2.08], ["C", 8.86, -13.28, -2.2], ["C", 0.0, -17.57, -2.21], ["C", 2.22, -11.06, -6.64], ["C", 4.43, -8.85, -6.64], ["C", -4.43, -13.28, -6.77], ["C", 0.0, -15.49, -4.31], ["C", 2.22, -13.28, -4.41], ["C", 4.43, -11.07, -4.43], ["C", -4.42, -15.49, -4.41], ["C", 2.08, -15.49, -2.2], ["C", 4.43, -13.29, -2.21], ["C", 6.65, -11.06, -2.21], ["C", -2.1, -15.5, -2.21], ["C", -4.43, -8.84, -6.65], ["C", 4.56, -15.5, 0.0], ["C", 6.64, -13.41, 0.0], ["C", -2.22, -17.71, 0.0], ["C", -2.21, -11.07, -6.64], ["C", 0.01, -8.73, -6.64], ["C", 2.09, -6.64, -6.65], ["C", -6.64, -11.08, -6.65], ["C", -2.22, -13.28, -4.43], ["C", 0.01, -11.06, -4.42], ["C", 2.22, -8.85, -4.3], ["C", 4.43, -6.64, -4.43], ["C", -4.43, -11.07, -4.43], ["C", 0.01, -13.41, -2.21], ["C", 2.22, -10.94, -2.21], ["C", 4.32, -8.86, -2.22], ["C", -4.43, -13.3, -2.21], ["C", 0.01, -15.49, -0.12], ["C", 2.21, -13.29, -0.01], ["C", 4.44, -11.07, 0.0], ["C", -4.43, -15.5, -0.01], ["C", -4.43, -6.64, -4.43], ["C", 4.43, -13.28, 2.22], ["C", 6.64, -11.07, 2.21], ["C", -2.21, -15.5, 2.23], ["C", -2.22, -8.86, -4.42], ["C", 0.0, -6.64, -4.53], ["C", 2.21, -4.43, -4.42], ["C", -6.64, -8.85, -4.43], ["C", -2.21, -11.06, -2.21], ["C", 0.13, -8.85, -2.21], ["C", 2.21, -6.76, -2.21], ["C", -6.65, -11.06, -2.21], ["C", -2.22, -13.28, 0.0], ["C", 0.0, -11.07, -0.01], ["C", 2.22, -8.85, -0.13], ["C", 4.43, -6.64, -0.01], ["C", -4.44, -11.08, 0.0], ["C", 0.0, -13.29, 2.23], ["C", 2.21, -11.06, 2.22], ["C", 4.43, -8.85, 2.23], ["C", -4.44, -13.28, 2.34], ["C", -6.65, -6.64, -2.21], ["C", 2.21, -13.28, 4.43], ["C", 4.43, -11.06, 4.44], ["C", -4.43, -15.37, 4.43], ["C", -4.42, -8.86, -2.21], ["C", -2.21, -6.64, -2.22], ["C", 0.0, -4.43, -2.21], ["C", -8.87, -8.85, -2.21], ["C", -2.22, -8.86, 0.0], ["C", 0.0, -6.64, -0.01], ["C", 2.22, -4.42, 0.0], ["C", -6.64, -8.86, 0.01], ["C", -2.22, -11.07, 2.23], ["C", 0.0, -8.85, 2.22], ["C", 2.21, -6.64, 2.22], ["C", -6.65, -11.08, 2.34], ["C", -2.38, -13.29, 4.43], ["C", -0.02, -11.08, 4.43], ["C", 2.21, -8.85, 4.43], ["C", 4.54, -6.54, 4.43], ["C", -0.1, -17.79, -6.64], ["C", -6.65, -4.43, -0.01], ["C", 6.64, -17.7, -4.42], ["C", 8.86, -15.49, -4.43], ["C", -0.01, -19.91, -4.52], ["C", -4.43, -6.64, 0.01], ["C", -2.22, -4.42, 0.0], ["C", 0.0, -2.2, 0.0], ["C", -8.86, -6.64, 0.11], ["C", -4.43, -8.85, 2.23], ["C", -2.22, -6.64, 2.22], ["C", 0.01, -4.42, 2.22], ["C", -4.43, -15.38, -8.85], ["C", 2.21, -15.5, -6.64], ["C", 4.43, -13.27, -6.64], ["C", 6.79, -11.07, -6.64], ["C", -2.2, -15.62, -6.63], ["C", 2.21, -17.7, -4.42], ["C", 4.44, -15.49, -4.42], ["C", 6.65, -13.28, -4.44], ["C", -2.34, -13.28, -8.85], ["C", 0.0, -11.08, -8.84], ["C", 2.21, -8.84, -8.85], ["C", -6.51, -13.26, -8.85], ["C", -4.44, -11.2, -8.86], ["C", 0.0, -13.29, -6.64], ["Si", -2.16, -17.76, -6.62], ["Si", -4.42, -13.28, -8.86], ["Si", 0.0, -15.47, -2.21], ["Si", 0.0, -6.62, -6.65], ["Si", 2.23, -8.86, -2.21], ["Si", -4.49, -13.21, 4.43], ["Ta", 6.64, -13.28, -6.64], ["Ta", 2.21, -19.91, -4.42], ["Ta", 4.41, -17.7, -4.41], ["Ta", 6.65, -15.5, -4.42], ["Ta", 8.85, -13.3, -4.39], ["Ta", -0.01, -13.28, -8.84], ["Ta", 2.23, -11.06, -8.84], ["Ta", 4.43, -8.85, -8.85], ["Ta", 0.0, -15.48, -6.64], ["Ta", 2.2, -13.28, -6.62], ["Ta", 4.42, -11.04, -6.64], ["Ta", 0.01, -17.71, -4.39], ["Ta", 2.22, -15.5, -4.41], ["Ta", 4.44, -13.28, -4.42], ["Ta", 6.65, -11.06, -4.42], ["Ta", 0.0, -19.92, -2.2], ["Ta", 2.21, -17.71, -2.21], ["Ta", 4.42, -15.5, -2.22], ["Ta", 6.66, -13.26, -2.23], ["Ta", -2.23, -11.05, -8.86], ["Ta", -0.01, -8.86, -8.85], ["Ta", 2.23, -6.62, -8.87], ["Ta", -4.44, -15.5, -6.62], ["Ta", -2.2, -13.28, -6.63], ["Ta", 0.0, -11.09, -6.63], ["Ta", 2.23, -8.85, -6.64], ["Ta", 4.43, -6.65, -6.64], ["Ta", -2.22, -15.49, -4.43], ["Ta", -0.01, -13.27, -4.44], ["Ta", 2.22, -11.07, -4.43], ["Ta", 4.45, -8.85, -4.44], ["Ta", -2.21, -17.73, -2.21], ["Ta", 2.23, -13.27, -2.2], ["Ta", 4.44, -11.08, -2.22], ["Ta", 0.0, -17.72, -0.01], ["Ta", 2.22, -15.49, 0.01], ["Ta", 4.41, -13.29, 0.0], ["Ta", 6.64, -11.05, 0.0], ["Ta", -4.43, -11.05, -6.65], ["Ta", -2.21, -8.86, -6.64], ["Ta", 2.23, -4.43, -6.65], ["Ta", -4.44, -13.29, -4.43], ["Ta", -2.2, -11.07, -4.42], ["Ta", -0.01, -8.86, -4.43], ["Ta", 2.23, -6.64, -4.44], ["Ta", -4.42, -15.5, -2.21], ["Ta", -2.22, -13.28, -2.22], ["Ta", 0.0, -11.06, -2.22], ["Ta", 4.43, -6.64, -2.21], ["Ta", -2.23, -15.49, 0.01], ["Ta", 0.0, -13.27, 0.02], ["Ta", 2.23, -11.09, 0.01], ["Ta", 4.45, -8.84, 0.02], ["Ta", -2.21, -17.72, 2.23], ["Ta", 0.0, -15.49, 2.23], ["Ta", 2.21, -13.27, 2.2], ["Ta", 4.42, -11.05, 2.22], ["Ta", -6.65, -11.06, -4.44], ["Ta", -4.42, -8.86, -4.44], ["Ta", -2.22, -6.65, -4.42], ["Ta", 0.0, -4.42, -4.42], ["Ta", -4.41, -11.09, -2.2], ["Ta", -2.2, -8.85, -2.21], ["Ta", 0.0, -6.64, -2.21], ["Ta", 2.2, -4.41, -2.2], ["Ta", -4.43, -13.29, 0.0], ["Ta", -2.23, -11.07, 0.01], ["Ta", 0.0, -8.86, 0.0], ["Ta", 2.22, -6.62, 0.02], ["Ta", -4.43, -15.5, 2.21], ["Ta", -2.21, -13.28, 2.22], ["Ta", 0.0, -11.08, 2.21], ["Ta", 2.22, -8.85, 2.22], ["Ta", 4.41, -6.65, 2.19], ["Ta", -2.21, -15.5, 4.43], ["Ta", -0.01, -13.29, 4.43], ["Ta", 2.21, -11.05, 4.43], ["Ta", 4.43, -8.86, 4.44], ["Ta", -6.67, -8.84, -2.21], ["Ta", -4.43, -6.64, -2.22], ["Ta", -2.2, -4.44, -2.22], ["Ta", 0.01, -2.23, -2.22], ["Ta", -6.64, -11.07, 0.0], ["Ta", -4.43, -8.87, 0.02], ["Ta", -2.22, -6.65, -0.01], ["Ta", 0.01, -4.43, 0.01], ["Ta", -4.43, -11.05, 2.18], ["Ta", -2.22, -8.86, 2.21], ["Ta", 0.02, -6.63, 2.22], ["Ta", 2.22, -4.44, 2.21], ["Ta", -2.22, -11.08, 4.45], ["Ta", -0.01, -8.86, 4.44], ["Ta", -8.86, -8.87, -0.01], ["Ta", -6.64, -6.64, 0.0], ["Ta", -4.45, -4.41, 0.02], ["Ta", -2.21, -2.19, 0.0], ["Ta", 11.05, -15.47, -4.42], ["Ta", -6.63, -8.86, 2.23]]}, "run_times": ["relaxations with the learned potential PET-MAD, and not DFT, 4 runs (208 atoms): 30 to 56 s each on 4 vCPUs (AMD EPYC, Intel Xeon).", "PBEsol relaxation, in VASP, 4 runs (208 atoms): 468 to 2,390 s each on 32 vCPUs (AMD EPYC, Intel Xeon).", "r²SCAN single point with optical matrix elements, in VASP, 6 runs (208 atoms): 1,004 to 1,686 s each on 32 vCPUs (AMD EPYC, Intel Xeon).", "PBEsol single point with optical matrix elements, in VASP, 6 runs (208 atoms): 669 to 1,115 s each on 32 vCPUs (AMD EPYC, Intel Xeon).", "LDA single point with optical matrix elements, in VASP, 6 runs (208 atoms): 559 to 1,000 s each on 32 vCPUs (AMD EPYC, Intel Xeon)."]}